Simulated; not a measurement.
{"formula": "CaHgSn", "space_group": "P6_3mc", "property": "relaxed structure and formation energy", "method": {"name": "r²SCAN", "program": "our DFT code", "known_error": "On alloys and other crystals with few anions or none in our tests, it missed measured formation enthalpies by 0.05 eV per atom and volumes by 1.5% on average. Its competing phases and elements may have used one too. Put on one zero, their energies agreed within 0.13 meV per atom in nine of ten, but about one magnetic run in fifty ended in another state."}, "notes": ["A learned potential took the relaxation's first steps, and DFT finished it. No distortion of lower symmetry was looked for, except any that an order of spins or orbitals brings, so the crystal may be unstable against one.", "The values with spin–orbit coupling rest on a further run, with no atom moved. All the others leave it out. In our tests on six compounds, our DFT code and VASP differed by 0.01 eV per atom on average in the coupling's effect on the formation energy.", "The hull is built from a list of measured and predicted phases of these elements, in the same method. Most of those were relaxed by a learned potential and then loosely by DFT, which in a few left the potential's cell as it was.", "The states at the Fermi level are averaged over about 0.1 eV.", "r²SCAN puts grey tin, the reference for Sn, about 0.1 eV per atom too far below white tin, the metal (against the real difference in Mehl et al., arXiv:2010.07168). So a metal's formation energy can be about 0.1 eV too high for each Sn atom, as our fit to measured intermetallics also finds, with a wide scatter. That changes its energy above the hull only where elemental Sn is a competing phase."], "values": {"formation_energy_eV_per_atom": -0.601, "energy_above_hull_meV_per_atom": 0, "cohesive_energy_eV_per_atom": 2.54, "band_gap_eV": 0.0, "states_at_fermi_level_per_eV_per_atom": 0.12, "unenhanced_sommerfeld_coefficient_mJ_per_K2_per_mol_of_atoms": 0.27, "density_g_per_cm3": 7.55, "volume_Å3_per_atom": 26.34, "magnetic_order": "none", "formation_energy_with_spin_orbit_eV_per_atom": -0.64, "band_gap_with_spin_orbit_eV": 0.0, "states_at_fermi_level_with_spin_orbit_per_eV_per_atom": 0.12, "dimensions_of_bonding": 3, "is_polar": true, "nearest_neighbours_Å": {"Hg–Sn": 2.9, "Ca–Hg": 3.14}, "neighbours": {"Ca": "6 Hg (3 at 3.14 and 3 at 3.72 Å), 6 Sn (3 at 3.25 and 3 at 3.58 Å) and 2 Ca at 3.90 Å", "Hg": "4 Sn (3 at 2.90 and 1 at 3.11 Å) and 6 Ca (3 at 3.14 and 3 at 3.72 Å)", "Sn": "4 Hg (3 at 2.90 and 1 at 3.11 Å) and 6 Ca (3 at 3.25 and 3 at 3.58 Å)"}, "lowest_mixture_of_other_formulas": [{"formula": "Ca3Hg4Sn2", "space_group": "C2/m", "share_of_atoms": 0.75, "formation_energy_eV_per_atom": -0.561, "structure_is_from": "Alexandria"}, {"formula": "CaSn2", "space_group": "R-3m", "share_of_atoms": 0.25, "formation_energy_eV_per_atom": -0.548, "structure_is_by_analogy": true}], "energy_above_that_mixture_meV_per_atom": -43}, "structure": {"cell": {"a": 4.834, "c": 7.809}, "sites": [["Ca", "2a", 0, 0, 0], ["Hg", "2b", "1/3", "2/3", 0.1854], ["Sn", "2b", "1/3", "2/3", 0.7873]], "relaxed_in": "r²SCAN", "before_relaxation": {"source": "a calculated one from the Materials Project", "space_group": "P6_3mc", "cell": {"a": 4.843, "c": 7.811}, "sites": [["Ca", "2a", 0, 0, 0], ["Hg", "2b", "1/3", "2/3", 0.1867], ["Sn", "2b", "1/3", "2/3", 0.7879]]}}, "notes_on_the_results": {"notes": ["The formation energy is relative to fcc Ca, solid Hg and grey Sn.", "Learned potentials relaxed some other structures of this formula and put them higher, and DFT didn't calculate them. The nearest are in space groups P-62m and P6_3/mmc, and are estimated to lie about 65 and 70 meV per atom higher.", "The relaxed crystal is itself among the listed phases, one from the Materials Project, and the Materials Project or the COD lists a sample in its space group.", "No lower state came from starting with parallel spins.", "It has no gap, as the valence and conduction bands overlap, by at least 0.61 eV.", "With spin–orbit coupling it has no gap, as the valence and conduction bands overlap by at least 0.14 eV. Without it there is none, as they overlap by at least 0.61 eV. The two overlaps come from different k-points, so a change in them needn't all be the coupling's."]}, "run_times": {"relaxation_and_ground_state": ["Our DFT code, r²SCAN single point, 5 runs (6 atoms): from 8 s (320 k-points, light settings) to 15 s (700 k-points) on 4 vCPUs (AMD EPYC), summing to 57 s.", "Our DFT code, r²SCAN relaxation (6 atoms, 320 k-points, 5 steps): 19 s on 4 vCPUs (AMD EPYC).", "Our DFT code, r²SCAN single point with band energies, 3 runs (6 atoms, 320 k-points): from 9 s (bands at 12 k-points) to 25 s (bands at 138 k-points) on 4 vCPUs (AMD EPYC), summing to 44 s.", "Our DFT code, r²SCAN single point with band energies (6 atoms, 320 k-points, bands at 359 k-points): 11 s on 16 vCPUs (AMD EPYC).", "Our DFT code, r²SCAN single point with density of states (6 atoms, 144 k-points, 1,152-point k-mesh for the density of states): 14 s on 4 vCPUs (AMD EPYC).", "Our DFT code, r²SCAN+SOC single point with density of states (6 atoms, 144 k-points, 1,152-point k-mesh for the density of states): 19 s on 16 vCPUs (AMD EPYC).", "Our DFT code, r²SCAN+SOC single point with band energies (6 atoms, 144 k-points, bands at 10 k-points): 22 s on 4 vCPUs (AMD EPYC).", "Together these used 18 vCPU-minutes."]}}